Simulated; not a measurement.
{"formula": "C3H5F5N2Ti", "space_group": "P-1", "property": "relaxed structure and formation energy", "method": {"name": "r²SCAN+rVV10", "program": "dft", "known_error": "On molecular and organic crystals with hydrogen in our tests, none with a Hubbard U, it put 14 formation energies 0.1 eV per atom below their measured enthalpies, and made volumes 5% too small, on average. Its competing phases and elements may have used any of our builds. Put on one zero, their energies agreed within 0.13 meV per atom in nine of ten, but about one magnetic run in fifty ended in another state."}, "notes": ["The hull is built from a list of measured and predicted phases of these elements, in the same method. Most of those were relaxed by a learned potential and then loosely by DFT, which in a few left the potential's cell as it was.", "In our tests the cohesive energies of 22 transition metals missed by 0.4 eV per atom on average, and a compound carries its elements' errors in proportion.", "The formation energy leaves out zero-point energy, which matters with so much hydrogen, and in our tests those of compounds rich in N–H bonds lay 0.06 to 0.19 eV per atom below their measured enthalpies.", "The cohesive energy is relative to free atoms, and not to free molecules.", "An organic compound can lie far above the hull and still keep, since its bonds change only over high barriers.", "The groups are judged by their atoms' distances, and leave out bonds to metals.", "A label such as Ti1 counts that element's sites, in the structure's order.", "Our list of phases has no other structure of this formula, so none was compared.", "In a crystal of molecules, the gap in r²SCAN+rVV10 was typically 35 to 45% narrower than by G₀W₀ in our tests."], "values": {"formation_energy_eV_per_atom": -1.476, "energy_above_hull_meV_per_atom": 114, "cohesive_energy_eV_per_atom": 4.84, "band_gap_eV": 2.58, "gap_is_direct": false, "least_direct_gap_eV": 2.6, "density_g_per_cm3": 2.16, "volume_Å3_per_atom": 10.16, "magnetic_order": "none", "covalent_groups_of_non_metals_per_formula_unit": {"C3H5N2": 1}, "dimensions_of_bonding": 0, "is_polar": false, "nearest_neighbours_Å": {"N–H": 1.02, "C–H": 1.07, "Ti–F": 1.81, "H–F": 1.84}, "neighbours": {"Ti1 and Ti2": "6 F at 1.81 to 2.00 Å [TiF₆ octahedron, uneven bonds, angles 82 to 97°]", "C1, C3, C5 and C6": "1 H at 1.07 to 1.08 Å, 1 C at 1.36 Å and 1 N at 1.37 Å (C–C–N 107°)", "C2 and C4": "1 H at 1.08 Å and 2 N at 1.33 Å (N–C–N 107°)", "N1, N2, N3 and N4": "1 H at 1.02 Å and 2 C at 1.33 to 1.37 Å (C–N–C 110°)", "H1, H2, H3, H8, H9 and H10": "1 C at 1.07 to 1.08 Å", "H4 and H6": "1 N at 1.02 Å, facing 1 F at 1.84 to 1.98 Å (N–H···F 139 to 147°)", "H5 and H7": "1 N at 1.02 Å, facing 1 F at 2.01 to 2.02 Å (N–H···F 141 to 143°)", "F1, F3, F5, F6, F8, F9 and F10": "1 Ti at 1.81 to 1.84 Å", "F2 and F4": "2 Ti at 1.97 to 2.00 Å (149 to 157° apart)", "F7": "1 H at 1.84 Å (bonded to another atom) and 1 Ti at 1.85 Å"}, "shortest_distances_of_other_pairs_Å": {"Ti–Ti": 3.83}, "lowest_mixture_of_other_formulas": [{"formula": "(NH4)2TiF6", "space_group": "P-3m1", "share_of_atoms": 0.664, "formation_energy_eV_per_atom": -1.829, "structure_is_from": "the Materials Project"}, {"formula": "C", "share_of_atoms": 0.188}, {"formula": "TiF4", "space_group": "P-42_1m", "share_of_atoms": 0.095, "formation_energy_eV_per_atom": -3.656, "structure_is_from": "our own calculations"}, {"formula": "N2", "space_group": "P4_2/mnm", "share_of_atoms": 0.042, "formation_energy_eV_per_atom": -0.047, "structure_is_from": "the Materials Project"}, {"formula": "Ti2N2F", "space_group": "I4/mmm", "share_of_atoms": 0.011, "formation_energy_eV_per_atom": -2.386, "structure_is_from": "Alexandria"}], "energy_above_that_mixture_meV_per_atom": 114}, "structure": {"cell": {"a": 8.434, "b": 9.914, "c": 10.027, "alpha": 119.21, "beta": 91.96, "gamma": 112.46}, "sites": [["Ti", "2i", 0.1759, 0.3738, 0.1827], ["Ti", "2i", 0.2147, 0.0038, 0.8224], ["C", "2i", 0.1755, 0.3858, 0.6041], ["C", "2i", 0.2021, 0.8045, 0.2471], ["C", "2i", 0.22, 0.3734, 0.7279], ["C", "2i", 0.3418, 0.6516, 0.8124], ["C", "2i", 0.3342, 0.0898, 0.3633], ["C", "2i", 0.3403, 0.0553, 0.4784], ["N", "2i", 0.2523, 0.5598, 0.6604], ["N", "2i", 0.2479, 0.9322, 0.2216], ["N", "2i", 0.2577, 0.8775, 0.4028], ["N", "2i", 0.3233, 0.5402, 0.855], ["H", "2i", 0.0987, 0.2871, 0.4829], ["H", "2i", 0.1315, 0.6675, 0.1581], ["H", "2i", 0.1869, 0.2615, 0.7353], ["H", "2i", 0.2248, 0.916, 0.1131], ["H", "2i", 0.2441, 0.6119, 0.5964], ["H", "2i", 0.2428, 0.811, 0.4567], ["H", "2i", 0.3798, 0.5746, 0.965], ["H", "2i", 0.3794, 0.2101, 0.3687], ["H", "2i", 0.3946, 0.1401, 0.6053], ["H", "2i", 0.4174, 0.7908, 0.8868], ["F", "2i", 0.0168, 0.6336, 0.9184], ["F", "2i", -0.0004, 0.2071, 0.2258], ["F", "2i", 0.079, 0.0006, 0.6745], ["F", "2i", 0.1252, 0.1531, 0.979], ["F", "2i", 0.193, 0.5562, 0.3724], ["F", "2i", 0.2899, 0.8592, 0.6744], ["F", "2i", 0.3094, 0.9935, 0.9845], ["F", "2i", 0.3312, 0.4998, 0.1192], ["F", "2i", 0.3436, 0.3472, 0.2722], ["F", "2i", 0.4108, 0.1949, 0.8652]], "relaxed_in": "r²SCAN+rVV10", "before_relaxation": {"source": "a measured one from the Crystallography Open Database", "space_group": "P-1", "cell": {"a": 8.791, "b": 9.971, "c": 10.126, "alpha": 118.81, "beta": 92.37, "gamma": 113.6}, "sites": [["Ti", "2i", 0.1795, 0.3728, 0.1827], ["Ti", "2i", 0.2065, 0.0026, 0.8207], ["C", "2i", 0.1759, 0.3891, 0.614], ["C", "2i", 0.2072, 0.8165, 0.2471], ["C", "2i", 0.2216, 0.3788, 0.7337], ["C", "2i", 0.3389, 0.6524, 0.815], ["C", "2i", 0.3435, 0.1004, 0.3686], ["C", "2i", 0.3477, 0.0618, 0.4787], ["N", "2i", 0.2502, 0.561, 0.6673], ["N", "2i", 0.2553, 0.9446, 0.2272], ["N", "2i", 0.2628, 0.8847, 0.3999], ["N", "2i", 0.3233, 0.5453, 0.8587], ["H", "2i", 0.106, 0.2961, 0.5126], ["H", "2i", 0.1451, 0.6983, 0.1686], ["H", "2i", 0.1903, 0.2773, 0.7326], ["H", "2i", 0.2346, 0.9333, 0.1377], ["H", "2i", 0.2403, 0.6029, 0.6124], ["H", "2i", 0.2474, 0.8258, 0.4429], ["H", "2i", 0.3697, 0.5751, 0.9515], ["H", "2i", 0.3913, 0.2111, 0.3855], ["H", "2i", 0.3985, 0.1404, 0.5869], ["H", "2i", 0.4025, 0.7734, 0.8784], ["F", "2i", 0.0049, 0.6376, 0.9197], ["F", "2i", 0.0065, 0.1994, 0.2176], ["F", "2i", 0.077, 0.0031, 0.6778], ["F", "2i", 0.1361, 0.1591, 0.9806], ["F", "2i", 0.1948, 0.5492, 0.369], ["F", "2i", 0.2627, 0.8512, 0.6695], ["F", "2i", 0.3047, 0.9927, 0.9776], ["F", "2i", 0.3305, 0.507, 0.1284], ["F", "2i", 0.3404, 0.349, 0.2716], ["F", "2i", 0.3998, 0.1885, 0.8582]]}}, "measured": ["Measured at 200 K: a = 8.791 Å, b = 9.971 Å, c = 10.126 Å, α = 118.81°, β = 92.37° and γ = 113.60° (Inorganic Chemistry, 2013; COD 4335516). The relaxed volume is 4.6% smaller. In the measured cell, the relaxed fractional coordinates put every atom but H within 0.22 Å of its measured place, and every H within 0.27 Å. A measured place of H is often rough, above all where it was found with X-rays, which hardly see H and put it too near the atom that it is bonded to."], "notes_on_the_results": {"notes": ["DFT reaches this structure both by itself and after a learned potential has taken the relaxation's first steps. No distortion of lower symmetry was looked for, except any that an order of spins or orbitals brings, so the crystal may be unstable against one.", "Through its 6 F, each Ti shares corners with 2 Ti (Ti–F–Ti 149 to 157°). That count leaves out C and N.", "The strongest bonds, judged by their lengths, form separate Ti₄F₂₀ and C₃H₅N₂ groups, and the shortest contact between those is H–F at 1.84 Å. Between atoms other than H it is N–F at 2.75 Å.", "The formation energy is relative to ω-Ti (lower in r²SCAN+rVV10 than its usual form), graphite, N₂ molecules, H₂ molecules and F₂ molecules.", "No moments survive from a start with parallel spins.", "The band gap is indirect, from Γ to the zone-boundary point k = (0, 0.5, 0). The least direct gap lies at Γ. Here k is in the reciprocal axes of the conventional cell."]}, "run_times": {"relaxation_and_ground_state": ["The learned potential PET-MAD, first guess at the structure, which DFT may not use (64 atoms): 37 s on 4 vCPUs (AMD EPYC).", "r²SCAN+rVV10 single point, 2 runs (64 atoms, 3×3×3 k-mesh, spin-polarised): 32 to 35 s each on 16 vCPUs (Intel Xeon).", "r²SCAN+rVV10 relaxation, 4 runs (64 atoms): from 46 s (12 k-points, 8 steps) to 2.1 min (3×3×3 k-mesh, 12 steps) on 16 vCPUs (Intel Xeon), summing to 5.8 min.", "r²SCAN+rVV10 single point with band energies, 2 runs (64 atoms, 3×3×3 k-mesh): 25 s (bands at 14 k-points) and 68 s (bands at 68 k-points) on 16 vCPUs (Intel Xeon).", "Together these used 2.3 vCPU-hours."]}}